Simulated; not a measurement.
{"formula": "Rb2Na3H5", "space_group": "C2/m", "property": "band gap", "method": {"name": "HSE06, without phonons or spin–orbit coupling, but for the values that name the coupling", "program": "dft", "known_error": "In our tests on crystals other than halides to which it gave 4 to 6 eV, HSE06 missed 14 measured band gaps by 0.4 eV on average, nearly always too narrow, and 28 edges of absorption by as much, either way."}, "notes": ["Coordinates of k are in the reciprocal axes of the conventional cell."], "values": {"band_gap_eV": 4.18, "gap_type": "direct", "valence_top_at": "zone-boundary point k = (0, 0, 0.5)", "conduction_bottom_at": "zone-boundary point k = (0, 0, 0.5)", "least_direct_gap_eV": 4.18, "band_gap_with_spin_orbit_eV": 4.18}, "structure": {"cell": {"a": 12.921, "b": 3.803, "c": 9.26, "beta": 124.35}, "sites": [["Rb", "4i", 0.1751, 0, 0.7642], ["Na", "2a", 0, 0, 0], ["Na", "4i", 0.3887, 0, 0.6285], ["H", "2d", 0, 0.5, 0.5], ["H", "4i", 0.1832, 0, 0.3208], ["H", "4i", 0.4207, 0, 0.0884]], "relaxed_in": "r²SCAN", "starting_structure": "a calculated one from the Alexandria database"}, "ground_state": {"method": "r²SCAN", "program": "dft", "energy_above_hull_meV_per_atom": 21, "band_gap_eV": 3.66, "magnetic_order": "none"}, "notes_on_the_results": {"notes": ["Spin–orbit coupling doesn't change the gap in r²SCAN on this structure, and so is taken not to change HSE06's."]}, "run_times": {"this_property": ["HSE06 single point with band energies (10 atoms, 30 k-points, bands at 5 k-points): 12 s on 16 vCPUs (Intel Xeon).", "r²SCAN+SOC single point with band energies (10 atoms, 60 k-points, with a search for the band edges over many further k-points): 3 s on 16 vCPUs (AMD EPYC).", "Together these used 4.0 vCPU-minutes.", "Of these, the runs added for a study of the band edges with spin–orbit coupling (methods run: r²SCAN+SOC) used 48 vCPU-seconds.", "A calculation may also rest on runs that weren't added for it."]}}